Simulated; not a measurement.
{"material": "amorphous Fe₃₉Co₂₅P₂₀B₁₆", "nominal_atomic_percent": {"B": 16.0, "Co": 25.0, "Fe": 39.0, "P": 20.0}, "how_its_cells_were_made": "The learned potential PET-OMat-S 1.0 cooled 4 melts of about 100 atoms (starting temperature 2300 to 2600 K) at 64 to 70 K/ps, with its pressure corrected to DFT's, to 45% of their starting temperature, and then to 300 K in a few ps. VASP, in r²SCAN at one k-point, with collinear spin from a ferromagnetic start, then relaxed each glass's atoms and volume at 0 K. So fast a quench leaves more disorder than a real glass has, and the composition may really crystallise or unmix.", "cell": "Number 1 of 4. One cell's values scatter about the glass's.", "atoms_in_the_cell": {"B": 16, "Co": 24, "Fe": 38, "P": 20}, "structure": {"method": "A learned potential's quench, relaxed in r²SCAN by VASP.", "cubic_cell_side_angstrom": 10.111, "positions_angstrom": {"B": [[5.67, 8.5, 9.54], [10.09, 4.52, 8.22], [6.54, 5.16, 7.6], [9.65, 1.49, 6.03], [3.81, 2.1, 2.54], [7.79, 0.06, 8.47], [3.84, 1.44, 0.81], [3.07, 0.02, 4.48], [8.34, 3.85, 4.28], [4.27, 7.51, 0.12], [1.03, 3.09, 2.86], [2.56, 6.45, 7.8], [9.67, 3.28, 9.54], [0.74, 2.01, 9.89], [2.8, 3.45, 2.88], [5.16, 6.69, 3.07]], "Co": [[5.58, 1.46, 1.75], [3.34, 5.73, 9.64], [5.93, 9.66, 7.87], [4.48, 5.5, 7.46], [7.91, 9.21, 2.29], [2.05, 4.36, 7.23], [6.86, 5.48, 3.03], [3.41, 2.25, 6.59], [8.63, 5.99, 7.8], [1.49, 4.3, 4.5], [0.55, 6.03, 6.36], [0.89, 6.22, 8.77], [7.88, 8.24, 8.68], [2.25, 1.79, 3.98], [4.93, 3.75, 2.91], [2.2, 7.98, 9.92], [9.81, 2.39, 4.16], [1.56, 9.27, 3.5], [5.8, 3.49, 6.61], [7.56, 5.25, 5.73], [7.4, 3.06, 2.5], [2.66, 1.72, 9.28], [3.83, 9.78, 6.27], [5.58, 8.1, 1.58]], "Fe": [[2.82, 6.49, 5.75], [9.42, 5.09, 0.24], [7.34, 1.91, 4.89], [8.74, 1.52, 9.42], [6.9, 7.65, 4.14], [9.6, 9.98, 7.43], [7.98, 3.75, 8.33], [8.85, 10.1, 4.81], [1.87, 1.7, 1.53], [4.77, 1.31, 4.36], [0.85, 10.08, 9.6], [7.79, 1.58, 7.11], [6.21, 9.7, 5.32], [1.08, 6.67, 3.5], [3.68, 0.05, 2.46], [9.54, 4.5, 2.66], [6.06, 6.51, 9.32], [9.7, 2.48, 1.44], [3.75, 3.5, 0.82], [9.46, 3.73, 6.29], [5.28, 5.84, 5.0], [9.05, 7.5, 5.32], [5.14, 1.78, 9.15], [1.53, 3.94, 9.67], [4.08, 7.89, 8.17], [3.43, 5.47, 3.47], [8.93, 6.78, 2.12], [1.66, 8.31, 7.42], [5.02, 5.6, 1.28], [4.23, 8.35, 3.97], [0.41, 2.26, 7.87], [6.58, 7.11, 6.93], [1.4, 0.28, 5.89], [4.14, 9.73, 10.07], [3.11, 7.35, 1.99], [1.71, 4.78, 1.8], [6.8, 10.1, 0.1], [5.71, 4.14, 9.35]], "P": [[7.55, 7.74, 0.62], [9.18, 0.22, 0.93], [1.21, 8.09, 5.34], [5.9, 9.78, 3.04], [2.87, 9.99, 8.19], [9.63, 8.49, 3.39], [0.87, 6.6, 0.92], [7.35, 4.8, 1.02], [10.04, 8.15, 8.78], [3.64, 3.58, 8.55], [7.85, 8.93, 6.53], [1.31, 2.57, 5.82], [6.35, 3.84, 4.48], [1.93, 9.41, 1.38], [5.45, 1.3, 6.6], [9.45, 5.48, 4.62], [7.0, 2.42, 0.36], [4.75, 7.82, 6.03], [3.69, 4.32, 5.66], [8.43, 1.21, 2.95]]}}, "density": {"method": "The volume that VASP's r²SCAN gave after the learned potential's quench.", "known_error": "Against 31 measured amorphous metals it was 3% high on average, and its root-mean-square error in a change was 9%.", "g_per_cm3": 6.95}}